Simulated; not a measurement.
{"formula": "ScCrC2", "space_group": "P6_3/mmc", "property": "vacancy", "of": {"defect": "Sc vacancy", "charge": 0}, "method": {"name": "r²SCAN supercell, relaxed in a fixed cell", "program": "dft", "known_error": "In 25 pure metals the vacancy's energy was 0.3 eV from the measured one on average and up to 1.1 eV off; no alloy or metallic compound was checked, and of magnetic compounds only two oxides, whose O vacancies were 0.3 and 0.9 eV too high."}, "notes": ["It is in an antiferromagnetic supercell of 96 atoms that repeats every 10.6 Å.", "In the compound the chemical potential of Sc is at most its element's, and wherever it is lower, the vacancy costs less by as much.", "The remaining notes are on the crystal's structure and ground state.", "r²SCAN puts the magnetic metals Cr, Fe and Co too low in energy beside many of their compounds, so one that has been made can seem unstable, most of all where that element is among its competing phases.", "r²SCAN can give a metal moments that are too large, or that the real one lacks, and can choose the wrong order."], "structure": {"cell": {"a": 3.266, "c": 9.005}, "sites": [["Sc", "2a", 0, 0, 0], ["Cr", "2c", "1/3", "2/3", 0.25], ["C", "4f", "1/3", "2/3", 0.6652]], "relaxed_in": "r²SCAN", "starting_structure": "a calculated one from the Materials Project"}, "values": {"formation_energy_with_its_atom_put_in_its_element_eV": 4.1, "the_same_with_no_atom_moved_eV": 4.44, "element_as": "hcp Sc (space group P6_3/mmc, ferromagnetic in r²SCAN, unlike the real metal; the moments lower that metal by about 40 meV per Sc atom)", "change_of_net_moment_muB": 1.4}, "ground_state": {"method": "r²SCAN", "program": "dft", "energy_above_hull_meV_per_atom": 1, "magnetic_order": "antiferromagnetic"}, "notes_on_the_results": {"notes": ["Relaxing moves the nearest atoms: 6 C by 0.08 Å outwards.", "A learned potential (PET-OMat) gave DFT its first guess, and found no other low minimum by pushing the atoms around this vacancy."]}, "run_times": {"this_property": ["The learned potential PET-OMat, relaxations of a supercell with a vacancy (95 atoms, 1 defect position): 55 s on 16 vCPUs (AMD EPYC).", "r²SCAN relaxation in a fixed cell, 2 runs (16 k-points, spin-polarised): 75 s (96 atoms, 5 steps) and 80 s (95 atoms, 6 steps) on 16 vCPUs (AMD EPYC).", "r²SCAN single point, 3 runs (spin-polarised): from 37 s (16 atoms, 1,134 k-points) to 6.2 min (95 atoms, 189 k-points) on 16 vCPUs (AMD EPYC), summing to 7.7 min.", "r²SCAN single point (16 atoms, 96 k-points, spin-polarised): 25 s on 4 vCPUs (AMD EPYC).", "Together these used 3.0 vCPU-hours.", "Its runs, timed or not, include those on the perfect crystal, but not any shared ones behind its element's energy."]}}